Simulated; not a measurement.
{"formula": "AcTh2GeN5", "space_group": "I4/mcm", "property": "relaxed structure and formation energy", "method": {"name": "r²SCAN", "program": "our DFT code", "known_error": "On compounds other than oxides and halides in our tests, it missed measured formation enthalpies by 0.06 eV per atom and volumes by 1.6% on average."}, "notes": ["A learned potential took the relaxation's first steps, and DFT finished it. No distortion of lower symmetry was looked for, except any that an order of spins or orbitals brings, so the crystal may be unstable against one.", "The values with spin–orbit coupling rest on a further run, with no atom moved. All the others leave it out. In our tests on ThN and ThTe, the coupling raised the formation energy by 0.01 eV per atom in our DFT code, but by 0.06 and 0.03 in VASP.", "The hull is built from a list of measured and predicted phases of these elements, in the same method. Most of those were relaxed by a learned potential and then loosely by DFT, which in a few left the potential's cell as it was.", "In our tests the cohesive energies of Th to Cm missed by up to 1 eV per atom.", "A label such as N1 counts that element's sites, in the structure's order.", "The formation energy is relative to fcc Ac, fcc Th, diamond Ge and N₂ molecules.", "Our list of phases has no other structure of this formula, so none was compared.", "The gap in r²SCAN is typically 20 to 30% too narrow, by our tests."], "values": {"formation_energy_eV_per_atom": -1.441, "energy_above_hull_meV_per_atom": 0, "cohesive_energy_eV_per_atom": 6.24, "band_gap_eV": 2.17, "gap_is_direct": false, "least_direct_gap_eV": 2.23, "density_g_per_cm3": 10.18, "volume_Å3_per_atom": 15.12, "magnetic_order": "none", "formation_energy_with_spin_orbit_eV_per_atom": -1.437, "band_gap_with_spin_orbit_eV": 2.11, "least_direct_gap_with_spin_orbit_eV": 2.16, "dimensions_of_bonding": 3, "is_polar": false, "nearest_neighbours_Å": {"Ge–N": 1.87, "Th–N": 2.35, "Ac–N": 2.87}, "neighbours": {"Ac": "10 N (2 at 2.87 and 8 at 2.92 Å), 4 Ge at 3.44 Å and 8 Th at 3.82 Å", "Th": "8 N (2 at 2.35, 2 at 2.52 and 4 at 2.79 Å), 2 Ge at 3.38 Å, 5 Th (1 at 3.56 and 4 at 3.57 Å) and 4 Ac at 3.82 Å", "Ge": "4 N at 1.87 Å, 4 Th at 3.38 Å and 4 Ac at 3.44 Å [GeN₄ tetrahedron, angles 97 to 116°]", "N1": "4 Th at 2.52 Å and 2 Ac at 2.87 Å", "N2": "1 Ge at 1.87 Å, 3 Th (1 at 2.35 and 2 at 2.79 Å) and 2 Ac at 2.92 Å"}, "lowest_mixture_of_other_formulas": [{"formula": "Th3N4", "space_group": "R-3m", "share_of_atoms": 0.518, "formation_energy_eV_per_atom": -1.84, "structure_is_from": "the Materials Project"}, {"formula": "Ac3Ge6N11", "space_group": "P4bm", "share_of_atoms": 0.37, "formation_energy_eV_per_atom": -0.69, "structure_is_by_analogy": true}, {"formula": "AcN", "space_group": "P6_3mc", "share_of_atoms": 0.111, "formation_energy_eV_per_atom": -1.291, "structure_is_from": "the Materials Project"}], "energy_above_that_mixture_meV_per_atom": -88}, "structure": {"cell": {"a": 6.885, "c": 11.481}, "sites": [["Ac", "4a", 0, 0, 0.25], ["Th", "8h", 0.1827, 0.6827, 0], ["Ge", "4b", 0, 0.5, 0.25], ["N", "4c", 0, 0, 0], ["N", "16l", 0.1436, 0.6436, 0.3581]], "relaxed_in": "r²SCAN", "before_relaxation": {"source": "a calculated one from the Alexandria database", "space_group": "I4/mcm", "cell": {"a": 6.896, "c": 11.548}, "sites": [["Ac", "4a", 0, 0, 0.25], ["Th", "8h", 0.1827, 0.6827, 0], ["Ge", "4b", 0, 0.5, 0.25], ["N", "4c", 0, 0, 0], ["N", "16l", 0.1444, 0.6444, 0.3585]]}}, "notes_on_the_results": {"notes": ["Through its 10 N, Ac shares faces with 8 Th, edges with 4 Ac and 4 Ge, and corners with 2 Ac and 8 Th. Through its 8 N, Th shares faces with 4 Ac and 5 Th, edges with 2 Ge, and corners with 4 Ac, 2 Th and 2 Ge. Through its 4 N, Ge shares edges with 4 Ac and 4 Th, and corners with 4 Th.", "The relaxed crystal is itself among the listed phases, one from Alexandria.", "Actinium and thorium have no stable isotopes, so this crystal is radioactive.", "No moments survive from a start with parallel spins.", "The band gap is indirect, from Γ to the zone-boundary point k = (0, 0, 1). The least direct gap lies at the zone-boundary point k = (0, 0, 1). Here k is in the reciprocal axes of the conventional cell."]}, "run_times": {"relaxation_and_ground_state": ["The learned potential PET-MAD, first guess at the structure, which DFT may not use (18 atoms): 16 s on 4 vCPUs (Intel Xeon).", "Our DFT code, r²SCAN single point, 3 runs (18 atoms): from 5 s (3×3×3 k-mesh) to 21 s (32 k-points, spin-polarised) on 4 vCPUs (AMD EPYC), summing to 38 s.", "Our DFT code, r²SCAN relaxation (18 atoms, 32 k-points, 7 steps): 70 s on 4 vCPUs (Intel Xeon).", "Our DFT code, r²SCAN single point with band energies, 4 runs (18 atoms, 32 k-points): from 9 s (bands at 12 k-points) to 18 s (bands at 42 k-points) on 4 vCPUs (AMD EPYC), summing to 48 s.", "Our DFT code, r²SCAN+SOC single point with band energies (18 atoms, 3×3×3 k-mesh, bands at 9 k-points): 49 s on 16 vCPUs (Intel Xeon).", "Together these used 25 vCPU-minutes."]}}